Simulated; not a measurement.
{"formula": "KCaAsI6", "space_group": "P312", "property": "band gap", "method": {"name": "HSE06, without phonons or spin–orbit coupling, but for the values that name the coupling", "program": "dft", "known_error": "In our tests on 150 semiconductors to which it gave 1 to 4 eV, HSE06 missed the measured gap by 0.3 eV on average, and was up to about 1 eV too narrow in ionic ones."}, "notes": ["HSE06's band edges were sought on its k-mesh, at points where the ground state's bands lie at or near their edges, and where its own levels pointed to a narrower gap. So a place that symmetry doesn't fix is usually taken from those bands, and is only rough.", "The change that spin–orbit coupling makes to the gap is from HSE06 made self-consistent with it.", "In our tests on 16 gaps under 4 eV, HSE06 with the coupling was 0.2 eV narrower than measured on average, and it can be 1 eV narrower in an ionic crystal.", "Coordinates of k are in the reciprocal axes of the conventional cell."], "structure": {"cell": {"a": 7.717, "c": 7.342}, "sites": [["K", "1a", 0, 0, 0], ["Ca", "1d", "1/3", "2/3", 0.5], ["As", "1f", "2/3", "1/3", 0.5], ["I", "6l", 0.3772, 0.022, 0.7321]], "relaxed_in": "r²SCAN+rVV10", "starting_structure": "a calculated one from the Alexandria database"}, "values": {"band_gap_eV": 3.21, "gap_type": "indirect, but nearly direct", "valence_top_at": "near k = (0.21, 0.21, 0.32)", "conduction_bottom_at": "near k = (0.31, 0.31, 0.22)", "least_direct_gap_eV": 3.23, "least_direct_gap_at": "near k = (0.23, 0.22, 0.28)", "band_gap_with_spin_orbit_eV": 2.92, "least_direct_gap_with_spin_orbit_eV": 2.94}, "ground_state": {"method": "r²SCAN+rVV10", "program": "dft", "energy_above_hull_meV_per_atom": 53, "band_gap_eV": 2.67, "band_gap_with_spin_orbit_eV": 2.43, "magnetic_order": "none"}, "notes_on_the_results": {"notes": ["At their nearest, the two edges' k-points lie 0.19 Å⁻¹ apart."]}, "run_times": {"this_property": ["HSE06 single point with band energies, 2 runs (9 atoms): 36 s (12 k-points, bands at 5 k-points) and 49 s (3×3×3 k-mesh, bands at 6 k-points) on 16 vCPUs (Intel Xeon).", "HSE06+SOC single point with band energies (9 atoms, 12 k-points, bands at 5 k-points): 10 min on 16 vCPUs (Intel Xeon).", "Together these used 3.1 vCPU-hours."]}}